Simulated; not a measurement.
{"formula": "Y2Si2O7", "space_group": "P2_1/m", "property": "phonon spectrum", "method": {"name": "harmonic phonons by finite displacements in r²SCAN", "program": "Our DFT code for the forces and phonopy 4.13 for the interpolation, with our own scripts for the force constants and sums", "known_error": "In our tests of r²SCAN, 11 of 136 crystals with a measured structure had an imaginary mode, and in 7 crystals whose lowest mode was at 20i to 73i cm⁻¹, VASP's lay within 9 cm⁻¹ of it."}, "notes": ["The force constants are from frozen waves at 10 distinct wavevectors, on a superlattice that is at least 14 Å across.", "The LO–TO splitting is from Born charges and ε∞ found by perturbation theory in our DFT code with r²SCAN.", "The optical frequencies at Γ are without the shift of the longitudinal modes.", "The zone's boundary is listed only where a wave doubles the cell.", "The dispersion's lines are in the reciprocal axes of the conventional cell, and run from Γ up to the wave that doubles the primitive cell. A point with * is interpolated, which is least sure for the lowest branches, and can make a real mode imaginary. At ζ = 0 the longitudinal modes have their shift for that direction.", "A negative frequency is an imaginary one.", "Wavevectors q are in the reciprocal axes of the conventional cell.", "The remaining notes are on the crystal's structure and ground state.", "The gap in r²SCAN is typically 20 to 30% too narrow, by our tests."], "caution": "Some of these results are doubtful; see the notes after them.", "values": {"has_imaginary_modes": true, "most_imaginary_frequency_cm-1": -29, "most_imaginary_at": "q = (1/2, 0, 1/2)", "highest_frequency_cm-1": 1114, "optical_frequencies_at_gamma_cm-1": [55, 87, 103, 116, 120, 143, 147, 157, 158, 169, 171, 178, 187, 192, 196, 197, 204, 208, 229, 236, 253, 254, 255, 256, 262, 266, 326, 332, 361, 362, 363, 370, 381, 418, 422, 423, 428, 434, 468, 486, 492, 499, 501, 526, 542, 545, 616, 649, 658, 859, 861, 909, 927, 954, 965, 967, 967, 972, 980, 991, 1063, 1081, 1082], "highest_longitudinal_frequency_at_gamma_cm-1": 1114, "frequencies_at_zone_boundary_cm-1": {"q = (1/2, 0, 1/2)": [-29, 53, 76, 89, 100, 116, 122, 132, 134, 146, 153, 156, 165, 166, 176, 188, 191, 192, 194, 201, 218, 221, 222, 257, 259, 263, 275, 284, 290, 294, 325, 328, 352, 366, 386, 392, 413, 421, 426, 428, 439, 486, 488, 494, 499, 517, 533, 534, 575, 585, 650, 653, 856, 862, 919, 937, 966, 970, 972, 972, 975, 992, 1026, 1081, 1082, 1086], "q = (0, 0, 1/2)": [56, 76, 79, 84, 88, 99, 124, 130, 141, 143, 151, 155, 167, 172, 176, 181, 181, 183, 189, 224, 226, 230, 241, 244, 248, 250, 253, 256, 309, 325, 331, 343, 354, 359, 379, 401, 408, 432, 437, 448, 451, 470, 491, 498, 515, 520, 523, 559, 561, 620, 637, 652, 852, 892, 915, 928, 956, 965, 966, 969, 975, 997, 1010, 1040, 1089, 1110], "q = (1/2, 0, 0)": [57, 80, 102, 103, 106, 120, 126, 135, 136, 139, 145, 151, 170, 174, 177, 181, 181, 183, 191, 200, 214, 225, 225, 244, 247, 259, 275, 280, 283, 304, 342, 344, 346, 357, 380, 394, 395, 402, 432, 436, 437, 479, 502, 506, 529, 529, 535, 551, 568, 580, 626, 638, 847, 870, 924, 932, 963, 967, 969, 974, 993, 1015, 1026, 1046, 1082, 1092], "q = (0, 1/2, 0)": [71, 71, 95, 95, 108, 108, 125, 125, 130, 130, 151, 151, 156, 156, 168, 168, 188, 188, 218, 218, 226, 226, 236, 236, 246, 246, 271, 271, 330, 330, 336, 336, 368, 368, 384, 384, 404, 404, 430, 430, 463, 463, 492, 492, 499, 499, 536, 536, 601, 601, 654, 654, 860, 860, 917, 917, 964, 964, 969, 969, 986, 986, 1061, 1061, 1082, 1082], "q = (0, 1/2, 1/2)": [73, 73, 106, 106, 110, 110, 116, 116, 130, 130, 162, 162, 175, 175, 184, 184, 190, 190, 191, 191, 214, 214, 230, 230, 242, 242, 286, 286, 310, 310, 336, 336, 363, 363, 380, 380, 418, 418, 439, 439, 457, 457, 494, 494, 512, 512, 547, 547, 601, 601, 645, 645, 865, 865, 918, 918, 959, 959, 968, 968, 995, 995, 1029, 1029, 1096, 1096], "q = (1/2, 1/2, 1/2)": [80, 80, 108, 108, 123, 123, 129, 129, 137, 137, 158, 158, 161, 161, 169, 169, 178, 178, 191, 191, 217, 217, 233, 233, 267, 267, 271, 271, 296, 296, 332, 332, 361, 361, 386, 386, 415, 415, 427, 427, 468, 468, 491, 491, 505, 505, 536, 536, 579, 579, 652, 652, 859, 859, 923, 923, 965, 965, 972, 972, 989, 989, 1053, 1053, 1083, 1083], "q = (1/2, 1/2, 0)": [82, 82, 107, 107, 115, 115, 120, 120, 134, 134, 154, 154, 163, 163, 172, 172, 193, 193, 205, 205, 215, 215, 238, 238, 248, 248, 273, 273, 300, 300, 345, 345, 353, 353, 376, 376, 402, 402, 434, 434, 472, 472, 503, 503, 508, 508, 548, 548, 579, 579, 633, 633, 858, 858, 927, 927, 964, 964, 977, 977, 1000, 1000, 1035, 1035, 1086, 1086]}, "dispersion_cm-1": {"(ζ, 0, 0)": {"ζ = 0": [0, 0, 0, 55, 87, 103, 120, 120, 143, 149, 157, 169, 171, 173, 179, 191, 192, 196, 197, 204, 208, 236, 249, 254, 254, 256, 262, 266, 302, 326, 333, 362, 362, 363, 379, 381, 418, 422, 428, 434, 439, 468, 492, 493, 501, 526, 537, 542, 545, 616, 650, 658, 859, 869, 912, 927, 954, 967, 967, 972, 980, 991, 1038, 1063, 1082, 1107], "ζ = 1/4*": [48, 72, 75, 89, 104, 110, 114, 132, 135, 144, 146, 163, 166, 175, 176, 180, 185, 188, 193, 211, 215, 223, 232, 251, 258, 258, 262, 280, 284, 325, 331, 346, 349, 363, 376, 393, 405, 411, 435, 441, 449, 461, 493, 503, 514, 527, 535, 545, 554, 604, 638, 649, 852, 869, 918, 930, 959, 959, 971, 974, 991, 1000, 1040, 1045, 1083, 1100], "ζ = 1/2": [57, 80, 102, 103, 106, 120, 126, 135, 136, 139, 145, 151, 170, 174, 177, 181, 181, 183, 191, 200, 214, 225, 225, 244, 247, 259, 275, 280, 283, 304, 342, 344, 346, 357, 380, 394, 395, 402, 432, 436, 437, 479, 502, 506, 529, 529, 535, 551, 568, 580, 626, 638, 847, 870, 924, 932, 963, 967, 969, 974, 993, 1015, 1026, 1046, 1082, 1092]}, "(0, ζ, 0)": {"ζ = 0": [0, 0, 0, 60, 89, 104, 116, 122, 143, 147, 158, 161, 169, 171, 179, 187, 195, 196, 204, 208, 215, 229, 236, 253, 254, 255, 262, 265, 317, 326, 332, 361, 362, 363, 370, 381, 418, 423, 428, 434, 444, 468, 486, 492, 499, 501, 531, 542, 588, 616, 649, 658, 859, 861, 909, 927, 965, 967, 967, 972, 980, 989, 1059, 1063, 1081, 1082], "ζ = 1/4*": [39, 51, 71, 78, 88, 109, 116, 120, 143, 147, 152, 158, 161, 166, 172, 177, 183, 198, 210, 215, 220, 230, 235, 244, 250, 251, 267, 268, 320, 329, 333, 349, 365, 367, 375, 384, 411, 416, 427, 431, 456, 466, 489, 492, 499, 501, 532, 540, 591, 611, 651, 657, 859, 861, 911, 924, 964, 966, 967, 975, 978, 990, 1059, 1063, 1081, 1082], "ζ = 1/2": [71, 71, 95, 95, 108, 108, 125, 125, 130, 130, 151, 151, 156, 156, 168, 168, 188, 188, 218, 218, 226, 226, 236, 236, 246, 246, 271, 271, 330, 330, 336, 336, 368, 368, 384, 384, 404, 404, 430, 430, 463, 463, 492, 492, 499, 499, 536, 536, 601, 601, 654, 654, 860, 860, 917, 917, 964, 964, 969, 969, 986, 986, 1061, 1061, 1082, 1082]}, "(0, 0, ζ)": {"ζ = 0": [0, 0, 0, 55, 87, 103, 116, 120, 143, 153, 157, 169, 171, 178, 179, 192, 196, 197, 202, 204, 208, 234, 237, 253, 254, 256, 262, 266, 281, 326, 340, 362, 363, 368, 372, 381, 418, 422, 428, 434, 442, 468, 492, 499, 501, 526, 542, 545, 564, 616, 650, 658, 859, 892, 912, 927, 954, 965, 967, 972, 980, 991, 993, 1063, 1082, 1112], "ζ = 1/4*": [40, 43, 78, 86, 89, 102, 109, 122, 133, 153, 153, 159, 162, 172, 176, 181, 184, 191, 203, 215, 224, 236, 241, 244, 251, 254, 257, 267, 288, 325, 340, 348, 357, 365, 376, 391, 413, 428, 432, 443, 445, 469, 491, 499, 508, 524, 529, 555, 563, 618, 643, 655, 855, 892, 914, 927, 955, 965, 967, 970, 977, 995, 999, 1053, 1086, 1111], "ζ = 1/2": [56, 76, 79, 84, 88, 99, 124, 130, 141, 143, 151, 155, 167, 172, 176, 181, 181, 183, 189, 224, 226, 230, 241, 244, 248, 250, 253, 256, 309, 325, 331, 343, 354, 359, 379, 401, 408, 432, 437, 448, 451, 470, 491, 498, 515, 520, 523, 559, 561, 620, 637, 652, 852, 892, 915, 928, 956, 965, 966, 969, 975, 997, 1010, 1040, 1089, 1110]}}, "density_of_states": {"bin_width_cm-1": 100, "percent_of_modes": [6, 22, 15, 11, 11, 9, 4, 0, 3, 12, 6, 0], "percent_imaginary": "<0.1"}, "mean_frequency_cm-1": null, "zero_point_energy_meV_per_atom": null, "vibrational_entropy_J_per_K_mol_atoms": null, "isochoric_heat_capacity_J_per_K_mol_atoms": null}, "structure": {"cell": {"a": 5.061, "b": 8.052, "c": 7.369, "beta": 106.94}, "sites": [["Y", "2a", 0, 0, 0], ["Y", "2d", 0.5, 0, 0.5], ["Si", "2e", 0.0246, 0.25, 0.6057], ["Si", "2e", 0.6011, 0.25, 0.1829], ["O", "2e", 0.3154, 0.25, 0.5568], ["O", "2e", 0.758, 0.25, 0.414], ["O", "2e", 0.819, 0.25, 0.0611], ["O", "4f", 0.0361, 0.58, 0.2982], ["O", "4f", 0.4223, 0.0822, 0.1703]], "relaxed_in": "r²SCAN", "starting_structure": "a calculated one from the Materials Project"}, "ground_state": {"method": "r²SCAN", "program": "our DFT code", "energy_above_hull_meV_per_atom": 33, "magnetic_order": "none"}, "notes_on_the_results": {"notes": ["There are imaginary modes at 1 of the 10 wavevectors that were calculated. The lowest calculated mode is 29i cm⁻¹ at q = (1/2, 0, 1/2). It has 56% of its kinetic energy on O and 41% on Y. O moves furthest. So the crystal would distort at 0 K, unless zero-point motion prevents it. Heat can make such a structure stable, which harmonic phonons can't show.", "The sums over the modes don't count as values, since they need every mode to be real. With every imaginary mode taken as a real one of the same size, the sums over the zone give a mean frequency of 446 cm⁻¹, a zero-point energy of 82.9 meV per atom, and at 298 K an entropy of 17.8 and a heat capacity of 17.2 J/(K·mol of atoms). The lowest gap in the spectrum runs from 659 to 847 cm⁻¹.", "The remaining notes are on the crystal's structure and ground state.", "The crystal lies 33 meV per atom above another structure of this formula, a measured one (COD 2013549) in space group C2/m."]}, "run_times": {"this_property": ["Our DFT code, r²SCAN single point (22 atoms, 48 k-points): 18 s on 4 vCPUs (AMD EPYC).", "Our DFT code, r²SCAN single point, 242 runs: from 6 s (22 atoms, 48 k-points) to 44 s (88 atoms, 12 k-points) on 16 vCPUs, summing to 72 min.", "Our DFT code, r²SCAN DFPT permittivity and Born charges with their ground state (22 atoms, 36 k-points, further k-points of its own for the field's response): 14 s on 16 vCPUs (AMD EPYC).", "phonopy, phonon spectrum and thermal properties from given force constants (22 atoms): 17 s on 4 vCPUs (Intel Xeon).", "phonopy, phonon density of states from given force constants (22 atoms): 5 s on 4 vCPUs (Intel Xeon).", "phonopy, phonon dispersion from given force constants (22 atoms): 2 s on 4 vCPUs (Intel Xeon).", "Together these used 19 vCPU-hours."]}}